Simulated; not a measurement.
{"material": "amorphous Si₀.₅Y₀.₅O₁.₂₇N₀.₃₂ on GaN", "family": "amorphous insulators on GaN and silicon carbide", "design": {"channel": "GaN", "host": "Y", "guest": "Si", "share": 0.5, "nitrogen": 0.2}, "what": "one periodic stack of amorphous Si₀.₅Y₀.₅O₁.₂₇N₀.₃₂ and GaN(0001), with two interfaces", "formula": "Ga120Y22H18N136O62Si22", "method": "Quenched from the melt with the learned potential PET-MAD, and partly relaxed in r²SCAN with the channel's inner planes held. The barriers use this stack's line-up, HSE06 edges for the channel, and dielectric-dependent PBE0 edges for the vibrating glass. The channel is two mirrored halves, whose backs are capped with hydrogen and face each other across a gap.", "check_against_measurements": {"summary": "Barriers for holes were compared with 18 photoemission values from three groups, mostly of simple oxides on GaN. A change of insulator within one group's values was 0.63 eV off, against 1.03 eV for predicting no change, but among the metal oxides alone it was hardly better than predicting no change. Barriers for electrons failed the same check (1.6 eV off, no better than no change), and oxynitrides, the interface's own dipole and the other properties are unchecked.", "properties": {"barrier for holes": {"bar": "missed, with an error in a change of 0.63 eV, where 0.5 was allowed and predicting no change gives 1.03", "least_change_taken_as_resolved": "0.65 eV"}}, "failed": {"barrier for electrons": "an error in a change of 1.63 eV, against a bar of 0.50 and 1.60 for predicting no change"}}, "known_limit": "Against 12 measured cases on GaN and SiC, ten of this method's conduction edges were within about 0.8 eV, as often high as low. MgO's was about 3 eV too low, and that of an oxide of Al and Ti 1.5 eV too high. So a change in the barrier for electrons between insulators was no better than predicting none.", "caveats": ["By our own rule, a cell is partly crystallised if its cations' strongest Bragg peak is over half a perfect crystal's. Glassy ones have 0.15 to 0.4 of it, and some lie between.", "The hybrid's gaps of these glasses can miss those of real films by about 2 eV either way. Silica's is 9.9 eV against a measured 8.9 (Afanas'ev and Stesmans, 2000), and MgO's barriers on GaN are 2.3 eV for holes and 0.1 for electrons, against a measured 1.2 and 2.8 (Supardan and colleagues, 2019)."], "against_photoemission": "This very pair wasn't compared. In the check's SiO₂ on GaN, the barrier for holes is within 0.1 eV of the median of 2 series of measurements (whose values span 1.2 eV). Nitrogen moves the valence edge, and this design may miss by another amount.", "quench_ps": 13.8, "partly_crystallised": false, "strongest_bragg_peak_of_the_cations": 0.254, "barriers_ev": {"electrons": 2.167, "holes": 0.424}, "r2scan_gap_at_one_k_point_ev": 1.193, "largest_force_left_ev_angstrom": 0.064, "structure_from_learned_potential": {"lattice_angstrom": [[9.567, 5.524, 0.0], [-9.567, 5.524, 0.0], [0.0, 0.0, 46.849]], "sites_fractional": [["Ga", 0.0033, 0.5017, 0.5953], ["Ga", 0.1586, 0.8345, 0.6026], ["Ga", 0.9981, 0.0122, 0.6015], ["Ga", 0.172, 0.3395, 0.5984], ["Ga", 0.3368, 0.6731, 0.598], ["Ga", 0.3329, 0.1665, 0.598], ["Ga", 0.5034, 0.5, 0.5959], ["Ga", 0.6673, 0.8267, 0.6012], ["Ga", 0.5055, 0.0031, 0.6023], ["Ga", 0.669, 0.3342, 0.5958], ["Ga", 0.8382, 0.6691, 0.5998], ["Ga", 0.8331, 0.1686, 0.599], ["N", 0.1686, 0.6749, 0.5848], ["N", 0.3335, 0.9966, 0.5882], ["N", 0.1703, 0.1714, 0.5851], ["N", 0.3393, 0.5052, 0.5848], ["N", 0.5049, 0.8382, 0.5868], ["N", 0.5021, 0.3328, 0.584], ["N", 0.6703, 0.6641, 0.5844], ["N", 0.8257, 0.9983, 0.5852], ["N", 0.6653, 0.1671, 0.5851], ["N", 0.8344, 0.501, 0.5848], ["N", 0.9987, 0.8419, 0.5864], ["N", 0.0007, 0.333, 0.5838], ["Ga", 0.1676, 0.6693, 0.5434], ["Ga", 0.3333, 0.9982, 0.5449], ["Ga", 0.1662, 0.1665, 0.5437], ["Ga", 0.3335, 0.5003, 0.5431], ["Ga", 0.502, 0.8349, 0.5445], ["Ga", 0.4998, 0.3329, 0.5425], ["Ga", 0.668, 0.6675, 0.5432], ["Ga", 0.8324, 0.9993, 0.5441], ["Ga", 0.6665, 0.1655, 0.5434], ["Ga", 0.8334, 0.5009, 0.5429], ["Ga", 0.0003, 0.8353, 0.5446], ["Ga", 0.9996, 0.3322, 0.5429], ["N", 0.0, 0.5, 0.5298], ["N", 0.1667, 0.8333, 0.5298], ["N", 0.0, 0.0, 0.5298], ["N", 0.1667, 0.3333, 0.5298], ["N", 0.3333, 0.6667, 0.5298], ["N", 0.3333, 0.1667, 0.5298], ["N", 0.5, 0.5, 0.5298], ["N", 0.6667, 0.8333, 0.5298], ["N", 0.5, 0.0, 0.5298], ["N", 0.6667, 0.3333, 0.5298], ["N", 0.8333, 0.6667, 0.5298], ["N", 0.8333, 0.1667, 0.5298], ["Ga", 0.0, 0.5, 0.488], ["Ga", 0.1667, 0.8333, 0.488], ["Ga", 0.0, 0.0, 0.488], ["Ga", 0.1667, 0.3333, 0.488], ["Ga", 0.3333, 0.6667, 0.488], ["Ga", 0.3333, 0.1667, 0.488], ["Ga", 0.5, 0.5, 0.488], ["Ga", 0.6667, 0.8333, 0.488], ["Ga", 0.5, 0.0, 0.488], ["Ga", 0.6667, 0.3333, 0.488], ["Ga", 0.8333, 0.6667, 0.488], ["Ga", 0.8333, 0.1667, 0.488], ["N", 0.1667, 0.6667, 0.4744], ["N", 0.3333, 1.0, 0.4744], ["N", 0.1667, 0.1667, 0.4744], ["N", 0.3333, 0.5, 0.4744], ["N", 0.5, 0.8333, 0.4744], ["N", 0.5, 0.3333, 0.4744], ["N", 0.6667, 0.6667, 0.4744], ["N", 0.8333, 1.0, 0.4744], ["N", 0.6667, 0.1667, 0.4744], ["N", 0.8333, 0.5, 0.4744], ["N", 0.0, 0.8333, 0.4744], ["N", 1.0, 0.3333, 0.4744], ["Ga", 0.1667, 0.6667, 0.4326], ["Ga", 0.3333, 1.0, 0.4326], ["Ga", 0.1667, 0.1667, 0.4326], ["Ga", 0.3333, 0.5, 0.4326], ["Ga", 0.5, 0.8333, 0.4326], ["Ga", 0.5, 0.3333, 0.4326], ["Ga", 0.6667, 0.6667, 0.4326], ["Ga", 0.8333, 1.0, 0.4326], ["Ga", 0.6667, 0.1667, 0.4326], ["Ga", 0.8333, 0.5, 0.4326], ["Ga", 0.0, 0.8333, 0.4326], ["Ga", 1.0, 0.3333, 0.4326], ["N", 0.0, 0.5, 0.4189], ["N", 0.1667, 0.8333, 0.4189], ["N", 0.0, 0.0, 0.4189], ["N", 0.1667, 0.3333, 0.4189], ["N", 0.3333, 0.6667, 0.4189], ["N", 0.3333, 0.1667, 0.4189], ["N", 0.5, 0.5, 0.4189], ["N", 0.6667, 0.8333, 0.4189], ["N", 0.5, 0.0, 0.4189], ["N", 0.6667, 0.3333, 0.4189], ["N", 0.8333, 0.6667, 0.4189], ["N", 0.8333, 0.1667, 0.4189], ["Ga", 0.0, 0.5, 0.3771], ["Ga", 0.1667, 0.8333, 0.3771], ["Ga", 0.0, 0.0, 0.3771], ["Ga", 0.1667, 0.3333, 0.3771], ["Ga", 0.3333, 0.6667, 0.3771], ["Ga", 0.3333, 0.1667, 0.3771], ["Ga", 0.5, 0.5, 0.3771], ["Ga", 0.6667, 0.8333, 0.3771], ["Ga", 0.5, 0.0, 0.3771], ["Ga", 0.6667, 0.3333, 0.3771], ["Ga", 0.8333, 0.6667, 0.3771], ["Ga", 0.8333, 0.1667, 0.3771], ["N", 0.1667, 0.6667, 0.3635], ["N", 0.3333, 1.0, 0.3635], ["N", 0.1667, 0.1667, 0.3635], ["N", 0.3333, 0.5, 0.3635], ["N", 0.5, 0.8333, 0.3635], ["N", 0.5, 0.3333, 0.3635], ["N", 0.6667, 0.6667, 0.3635], ["N", 0.8333, 1.0, 0.3635], ["N", 0.6667, 0.1667, 0.3635], ["N", 0.8333, 0.5, 0.3635], ["N", 0.0, 0.8333, 0.3635], ["N", 1.0, 0.3333, 0.3635], ["H", 0.3333, 1.0, 0.3417], ["H", 0.1667, 0.1667, 0.3417], ["H", 0.3333, 0.5, 0.3417], ["H", 0.5, 0.8333, 0.3417], ["H", 0.6667, 0.6667, 0.3417], ["H", 0.6667, 0.1667, 0.3417], ["H", 0.8333, 0.5, 0.3417], ["H", 0.0, 0.8333, 0.3417], ["H", 1.0, 0.3333, 0.3417], ["Ga", 0.9961, 0.4874, 0.9949], ["Ga", 0.1646, 0.8228, 0.001], ["Ga", 0.0059, 0.9964, 0.0032], ["Ga", 0.1673, 0.3304, 0.998], ["Ga", 0.3453, 0.6709, 0.9975], ["Ga", 0.3341, 0.1643, 0.003], ["Ga", 0.496, 0.4938, 0.0011], ["Ga", 0.6747, 0.8365, 0.0029], ["Ga", 0.5049, 0.9978, 0.0003], ["Ga", 0.6707, 0.3324, 0.0076], ["Ga", 0.8271, 0.658, 0.9949], ["Ga", 0.8406, 0.1638, 0.0015], ["N", 0.1678, 0.6565, 0.0119], ["N", 0.3354, 0.996, 0.0134], ["N", 0.1691, 0.1652, 0.0153], ["N", 0.3338, 0.4999, 0.0134], ["N", 0.5068, 0.8347, 0.0147], ["N", 0.5026, 0.3311, 0.0148], ["N", 0.6655, 0.6617, 0.0125], ["N", 0.8396, 0.999, 0.0161], ["N", 0.6717, 0.1654, 0.0137], ["N", 0.8374, 0.5005, 0.0126], ["N", 0.9946, 0.8215, 0.013], ["N", 0.0031, 0.3318, 0.0135], ["Ga", 0.1669, 0.6637, 0.0541], ["Ga", 0.3333, 0.9988, 0.0555], ["Ga", 0.1664, 0.1675, 0.0562], ["Ga", 0.3324, 0.5003, 0.0549], ["Ga", 0.4998, 0.8323, 0.0558], ["Ga", 0.4992, 0.3336, 0.0569], ["Ga", 0.6673, 0.6657, 0.055], ["Ga", 0.8342, 0.0001, 0.0568], ["Ga", 0.6673, 0.1647, 0.0564], ["Ga", 0.8375, 0.5034, 0.0552], ["Ga", 0.9987, 0.8308, 0.055], ["Ga", 0.0016, 0.3346, 0.0548], ["N", 0.0, 0.5, 0.0691], ["N", 0.1667, 0.8333, 0.0691], ["N", 0.0, 0.0, 0.0691], ["N", 0.1667, 0.3333, 0.0691], ["N", 0.3333, 0.6667, 0.0691], ["N", 0.3333, 0.1667, 0.0691], ["N", 0.5, 0.5, 0.0691], ["N", 0.6667, 0.8333, 0.0691], ["N", 0.5, 0.0, 0.0691], ["N", 0.6667, 0.3333, 0.0691], ["N", 0.8333, 0.6667, 0.0691], ["N", 0.8333, 0.1667, 0.0691], ["Ga", 0.0, 0.5, 0.1109], ["Ga", 0.1667, 0.8333, 0.1109], ["Ga", 0.0, 0.0, 0.1109], ["Ga", 0.1667, 0.3333, 0.1109], ["Ga", 0.3333, 0.6667, 0.1109], ["Ga", 0.3333, 0.1667, 0.1109], ["Ga", 0.5, 0.5, 0.1109], ["Ga", 0.6667, 0.8333, 0.1109], ["Ga", 0.5, 0.0, 0.1109], ["Ga", 0.6667, 0.3333, 0.1109], ["Ga", 0.8333, 0.6667, 0.1109], ["Ga", 0.8333, 0.1667, 0.1109], ["N", 0.1667, 0.6667, 0.1245], ["N", 0.3333, 1.0, 0.1245], ["N", 0.1667, 0.1667, 0.1245], ["N", 0.3333, 0.5, 0.1245], ["N", 0.5, 0.8333, 0.1245], ["N", 0.5, 0.3333, 0.1245], ["N", 0.6667, 0.6667, 0.1245], ["N", 0.8333, 1.0, 0.1245], ["N", 0.6667, 0.1667, 0.1245], ["N", 0.8333, 0.5, 0.1245], ["N", 0.0, 0.8333, 0.1245], ["N", 1.0, 0.3333, 0.1245], ["Ga", 0.1667, 0.6667, 0.1663], ["Ga", 0.3333, 1.0, 0.1663], ["Ga", 0.1667, 0.1667, 0.1663], ["Ga", 0.3333, 0.5, 0.1663], ["Ga", 0.5, 0.8333, 0.1663], ["Ga", 0.5, 0.3333, 0.1663], ["Ga", 0.6667, 0.6667, 0.1663], ["Ga", 0.8333, 1.0, 0.1663], ["Ga", 0.6667, 0.1667, 0.1663], ["Ga", 0.8333, 0.5, 0.1663], ["Ga", 0.0, 0.8333, 0.1663], ["Ga", 1.0, 0.3333, 0.1663], ["N", 0.0, 0.5, 0.18], ["N", 0.1667, 0.8333, 0.18], ["N", 0.0, 0.0, 0.18], ["N", 0.1667, 0.3333, 0.18], ["N", 0.3333, 0.6667, 0.18], ["N", 0.3333, 0.1667, 0.18], ["N", 0.5, 0.5, 0.18], ["N", 0.6667, 0.8333, 0.18], ["N", 0.5, 0.0, 0.18], ["N", 0.6667, 0.3333, 0.18], ["N", 0.8333, 0.6667, 0.18], ["N", 0.8333, 0.1667, 0.18], ["Ga", 0.0, 0.5, 0.2217], ["Ga", 0.1667, 0.8333, 0.2217], ["Ga", 0.0, 0.0, 0.2217], ["Ga", 0.1667, 0.3333, 0.2217], ["Ga", 0.3333, 0.6667, 0.2217], ["Ga", 0.3333, 0.1667, 0.2217], ["Ga", 0.5, 0.5, 0.2217], ["Ga", 0.6667, 0.8333, 0.2217], ["Ga", 0.5, 0.0, 0.2217], ["Ga", 0.6667, 0.3333, 0.2217], ["Ga", 0.8333, 0.6667, 0.2217], ["Ga", 0.8333, 0.1667, 0.2217], ["N", 0.1667, 0.6667, 0.2354], ["N", 0.3333, 1.0, 0.2354], ["N", 0.1667, 0.1667, 0.2354], ["N", 0.3333, 0.5, 0.2354], ["N", 0.5, 0.8333, 0.2354], ["N", 0.5, 0.3333, 0.2354], ["N", 0.6667, 0.6667, 0.2354], ["N", 0.8333, 1.0, 0.2354], ["N", 0.6667, 0.1667, 0.2354], ["N", 0.8333, 0.5, 0.2354], ["N", 0.0, 0.8333, 0.2354], ["N", 1.0, 0.3333, 0.2354], ["H", 0.3333, 1.0, 0.2572], ["H", 0.1667, 0.1667, 0.2572], ["H", 0.3333, 0.5, 0.2572], ["H", 0.5, 0.8333, 0.2572], ["H", 0.6667, 0.6667, 0.2572], ["H", 0.6667, 0.1667, 0.2572], ["H", 0.8333, 0.5, 0.2572], ["H", 0.0, 0.8333, 0.2572], ["H", 1.0, 0.3333, 0.2572], ["O", 0.701, 0.8744, 0.7106], ["O", 0.0289, 0.5251, 0.6345], ["Y", 0.1599, 0.5352, 0.8068], ["O", 0.0845, 0.0092, 0.8253], ["N", 0.8303, 0.6457, 0.6408], ["Y", 0.2967, 0.1405, 0.8051], ["Si", 0.1526, 0.0653, 0.7397], ["O", 0.6425, 0.3558, 0.8948], ["O", 0.973, 0.6771, 0.6895], ["O", 0.4778, 0.382, 0.7393], ["Y", 0.2004, 0.9953, 0.9393], ["N", 0.7042, 0.2184, 0.6911], ["O", 0.3678, 0.9121, 0.9204], ["O", 0.4713, 0.4615, 0.961], ["Y", 0.8297, 0.736, 0.7192], ["Y", 0.7817, 0.7033, 0.8317], ["Si", 0.0418, 0.7859, 0.8893], ["Si", 0.8072, 0.2569, 0.7218], ["O", 0.8655, 0.1354, 0.9636], ["O", 0.4833, 0.3186, 0.6848], ["N", 0.1574, 0.3715, 0.638], ["O", 0.3017, 0.7078, 0.8869], ["N", 0.95, 0.7459, 0.8604], ["O", 0.5683, 0.8513, 0.9162], ["O", 0.2681, 0.7413, 0.8287], ["O", 0.1795, 0.4773, 0.9085], ["Si", 0.9742, 0.7698, 0.6608], ["N", 0.9828, 0.0714, 0.6377], ["Y", 0.9592, 0.0014, 0.8741], ["O", 0.1378, 0.536, 0.6804], ["O", 0.4088, 0.6837, 0.717], ["N", 0.1797, 0.3802, 0.7314], ["Y", 0.4412, 0.4855, 0.7065], ["O", 0.0089, 0.9144, 0.7462], ["Si", 0.5665, 0.7774, 0.7302], ["O", 0.3687, 0.2002, 0.6362], ["Y", 0.9486, 0.972, 0.787], ["O", 0.3366, 0.1859, 0.9634], ["O", 0.3152, 0.6587, 0.6368], ["Y", 0.168, 0.5814, 0.7244], ["O", 0.8969, 0.1769, 0.7304], ["Si", 0.4769, 0.8722, 0.9411], ["O", 0.8782, 0.323, 0.8919], ["Y", 0.6667, 0.2057, 0.8688], ["Si", 0.503, 0.3204, 0.651], ["Si", 0.3275, 0.3221, 0.9481], ["N", 0.4805, 0.9603, 0.8633], ["O", 0.829, 0.5918, 0.7536], ["N", 0.3934, 0.7124, 0.9578], ["O", 0.2972, 0.065, 0.737], ["Y", 0.1223, 0.8245, 0.8294], ["O", 0.3764, 0.544, 0.8658], ["O", 0.0404, 0.2239, 0.8787], ["Y", 0.8216, 0.489, 0.925], ["Y", 0.5438, 0.5183, 0.7776], ["O", 0.7157, 0.7783, 0.7915], ["O", 0.5418, 0.006, 0.962], ["O", 0.5564, 0.0372, 0.642], ["Si", 0.9509, 0.6168, 0.7758], ["O", 0.672, 0.2837, 0.826], ["O", 0.9588, 0.744, 0.7972], ["O", 0.0415, 0.9134, 0.9069], ["O", 0.3417, 0.2972, 0.9147], ["Si", 0.0505, 0.235, 0.7145], ["Y", 0.0085, 0.2847, 0.9278], ["Si", 0.9745, 0.3135, 0.8646], ["Y", 0.8169, 0.2541, 0.7946], ["O", 0.9287, 0.4218, 0.7183], ["N", 0.5387, 0.8537, 0.8175], ["N", 0.6006, 0.5044, 0.8277], ["O", 0.9286, 0.4911, 0.7981], ["O", 0.7874, 0.0359, 0.7891], ["N", 0.6602, 0.7757, 0.6401], ["Y", 0.8972, 0.4685, 0.6732], ["Y", 0.4832, 0.4151, 0.8788], ["O", 0.3543, 0.9842, 0.813], ["O", 0.8541, 0.2194, 0.8415], ["O", 0.2103, 0.8805, 0.8774], ["O", 0.024, 0.6633, 0.9103], ["O", 0.0056, 0.9915, 0.9628], ["Y", 0.5566, 0.7746, 0.8705], ["Si", 0.42, 0.8932, 0.828], ["O", 0.9218, 0.8635, 0.6786], ["O", 0.6548, 0.6085, 0.6855], ["O", 0.1085, 0.6552, 0.7642], ["N", 0.9714, 0.4592, 0.9547], ["Si", 0.3493, 0.8733, 0.886], ["N", 0.1043, 0.4692, 0.8525], ["Y", 0.5104, 0.2191, 0.7252], ["O", 0.7308, 0.8597, 0.9636], ["Si", 0.0072, 0.2252, 0.6478], ["O", 0.7651, 0.8678, 0.8546], ["O", 0.5617, 0.8534, 0.7595], ["O", 0.0466, 0.326, 0.7849], ["Si", 0.1722, 0.5282, 0.6472], ["O", 0.5016, 0.3006, 0.7898], ["O", 0.6002, 0.6517, 0.7388], ["Si", 0.8684, 0.9982, 0.9507], ["Y", 0.595, 0.668, 0.9389], ["O", 0.3124, 0.4589, 0.7839], ["O", 0.7043, 0.2337, 0.749], ["O", 0.1666, 0.8194, 0.962], ["Si", 0.5639, 0.3414, 0.8224], ["O", 0.6132, 0.6283, 0.896], ["N", 0.1824, 0.3199, 0.9587], ["O", 0.9988, 0.2385, 0.6825], ["O", 0.1092, 0.1264, 0.7123], ["Si", 0.1776, 0.3291, 0.7669], ["Si", 0.6775, 0.6412, 0.6513], ["Si", 0.6441, 0.8811, 0.7903], ["O", 0.5421, 0.4806, 0.6379], ["Si", 0.6839, 0.1792, 0.6552], ["O", 0.1133, 0.8359, 0.6414], ["Si", 0.235, 0.5388, 0.8768], ["Y", 0.1735, 0.6352, 0.9378], ["N", 0.1584, 0.1642, 0.7697], ["Y", 0.7931, 0.9558, 0.6675], ["O", 0.7727, 0.6118, 0.9568], ["O", 0.65, 0.3119, 0.6418], ["O", 0.4292, 0.2438, 0.844], ["O", 0.8836, 0.032, 0.9174], ["N", 0.8394, 0.2111, 0.6402]]}, "structure_after_r2scan": {"lattice_angstrom": [[9.567, 5.524, 0.0], [-9.567, 5.524, 0.0], [0.0, 0.0, 46.849]], "sites_fractional": [["Ga", 0.0013, 0.5021, 0.5952], ["Ga", 0.1561, 0.8351, 0.6028], ["Ga", 0.996, 0.0139, 0.6018], ["Ga", 0.1701, 0.3406, 0.5984], ["Ga", 0.3348, 0.6736, 0.598], ["Ga", 0.331, 0.1673, 0.5983], ["Ga", 0.5018, 0.5004, 0.596], ["Ga", 0.6655, 0.8269, 0.6009], ["Ga", 0.5038, 0.0034, 0.6019], ["Ga", 0.6666, 0.3345, 0.5962], ["Ga", 0.8363, 0.6692, 0.6], ["Ga", 0.8311, 0.1694, 0.5991], ["N", 0.1667, 0.6757, 0.5848], ["N", 0.3315, 0.9973, 0.5883], ["N", 0.1687, 0.1723, 0.5852], ["N", 0.3381, 0.5059, 0.5848], ["N", 0.503, 0.8384, 0.5866], ["N", 0.5004, 0.3332, 0.5841], ["N", 0.6687, 0.664, 0.5844], ["N", 0.824, 0.9993, 0.5851], ["N", 0.6637, 0.1681, 0.585], ["N", 0.8323, 0.5012, 0.5849], ["N", 0.9967, 0.8421, 0.5866], ["N", 0.9989, 0.3337, 0.5836], ["Ga", 0.1674, 0.6694, 0.5435], ["Ga", 0.3329, 0.9982, 0.545], ["Ga", 0.166, 0.1667, 0.5439], ["Ga", 0.3334, 0.5005, 0.5432], ["Ga", 0.5017, 0.835, 0.5444], ["Ga", 0.4997, 0.333, 0.5427], ["Ga", 0.6679, 0.6675, 0.5433], ["Ga", 0.8322, 0.9995, 0.5442], ["Ga", 0.6664, 0.1658, 0.5434], ["Ga", 0.8331, 0.5009, 0.543], ["Ga", 1.0, 0.8354, 0.5447], ["Ga", 0.9994, 0.3323, 0.5429], ["N", 0.0, 0.5, 0.5298], ["N", 0.1667, 0.8333, 0.5298], ["N", 0.0, 0.0, 0.5298], ["N", 0.1667, 0.3333, 0.5298], ["N", 0.3333, 0.6667, 0.5298], ["N", 0.3333, 0.1667, 0.5298], ["N", 0.5, 0.5, 0.5298], ["N", 0.6667, 0.8333, 0.5298], ["N", 0.5, 0.0, 0.5298], ["N", 0.6667, 0.3333, 0.5298], ["N", 0.8333, 0.6667, 0.5298], ["N", 0.8333, 0.1667, 0.5298], ["Ga", 0.0, 0.5, 0.488], ["Ga", 0.1667, 0.8333, 0.488], ["Ga", 0.0, 0.0, 0.488], ["Ga", 0.1667, 0.3333, 0.488], ["Ga", 0.3333, 0.6667, 0.488], ["Ga", 0.3333, 0.1667, 0.488], ["Ga", 0.5, 0.5, 0.488], ["Ga", 0.6667, 0.8333, 0.488], ["Ga", 0.5, 0.0, 0.488], ["Ga", 0.6667, 0.3333, 0.488], ["Ga", 0.8333, 0.6667, 0.488], ["Ga", 0.8333, 0.1667, 0.488], ["N", 0.1667, 0.6667, 0.4744], ["N", 0.3333, 1.0, 0.4744], ["N", 0.1667, 0.1667, 0.4744], ["N", 0.3333, 0.5, 0.4744], ["N", 0.5, 0.8333, 0.4744], ["N", 0.5, 0.3333, 0.4744], ["N", 0.6667, 0.6667, 0.4744], ["N", 0.8333, 1.0, 0.4744], ["N", 0.6667, 0.1667, 0.4744], ["N", 0.8333, 0.5, 0.4744], ["N", 0.0, 0.8333, 0.4744], ["N", 1.0, 0.3333, 0.4744], ["Ga", 0.1667, 0.6667, 0.4326], ["Ga", 0.3333, 1.0, 0.4326], ["Ga", 0.1667, 0.1667, 0.4326], ["Ga", 0.3333, 0.5, 0.4326], ["Ga", 0.5, 0.8333, 0.4326], ["Ga", 0.5, 0.3333, 0.4326], ["Ga", 0.6667, 0.6667, 0.4326], ["Ga", 0.8333, 1.0, 0.4326], ["Ga", 0.6667, 0.1667, 0.4326], ["Ga", 0.8333, 0.5, 0.4326], ["Ga", 0.0, 0.8333, 0.4326], ["Ga", 1.0, 0.3333, 0.4326], ["N", 0.0, 0.5, 0.4189], ["N", 0.1667, 0.8333, 0.4189], ["N", 0.0, 0.0, 0.4189], ["N", 0.1667, 0.3333, 0.4189], ["N", 0.3333, 0.6667, 0.4189], ["N", 0.3333, 0.1667, 0.4189], ["N", 0.5, 0.5, 0.4189], ["N", 0.6667, 0.8333, 0.4189], ["N", 0.5, 0.0, 0.4189], ["N", 0.6667, 0.3333, 0.4189], ["N", 0.8333, 0.6667, 0.4189], ["N", 0.8333, 0.1667, 0.4189], ["Ga", 0.0, 0.5, 0.3771], ["Ga", 0.1667, 0.8333, 0.3771], ["Ga", 0.0, 0.0, 0.3771], ["Ga", 0.1667, 0.3333, 0.3771], ["Ga", 0.3333, 0.6667, 0.3771], ["Ga", 0.3333, 0.1667, 0.3771], ["Ga", 0.5, 0.5, 0.3771], ["Ga", 0.6667, 0.8333, 0.3771], ["Ga", 0.5, 0.0, 0.3771], ["Ga", 0.6667, 0.3333, 0.3771], ["Ga", 0.8333, 0.6667, 0.3771], ["Ga", 0.8333, 0.1667, 0.3771], ["N", 0.1667, 0.6667, 0.3635], ["N", 0.3333, 1.0, 0.3635], ["N", 0.1667, 0.1667, 0.3635], ["N", 0.3333, 0.5, 0.3635], ["N", 0.5, 0.8333, 0.3635], ["N", 0.5, 0.3333, 0.3635], ["N", 0.6667, 0.6667, 0.3635], ["N", 0.8333, 1.0, 0.3635], ["N", 0.6667, 0.1667, 0.3635], ["N", 0.8333, 0.5, 0.3635], ["N", 0.0, 0.8333, 0.3635], ["N", 1.0, 0.3333, 0.3635], ["H", 0.3333, 1.0, 0.3417], ["H", 0.1667, 0.1667, 0.3417], ["H", 0.3333, 0.5, 0.3417], ["H", 0.5, 0.8333, 0.3417], ["H", 0.6667, 0.6667, 0.3417], ["H", 0.6667, 0.1667, 0.3417], ["H", 0.8333, 0.5, 0.3417], ["H", 0.0, 0.8333, 0.3417], ["H", 1.0, 0.3333, 0.3417], ["Ga", 0.9935, 0.4872, 0.9946], ["Ga", 0.163, 0.8235, 0.0005], ["Ga", 0.0041, 0.9969, 0.0028], ["Ga", 0.1655, 0.3308, 0.9978], ["Ga", 0.3433, 0.6716, 0.9971], ["Ga", 0.3328, 0.1647, 0.0024], ["Ga", 0.4944, 0.4944, 0.0005], ["Ga", 0.6731, 0.8363, 0.0026], ["Ga", 0.5037, 0.9979, 0.9999], ["Ga", 0.6698, 0.3333, 0.0068], ["Ga", 0.8249, 0.6576, 0.9945], ["Ga", 0.8392, 0.1642, 0.0015], ["N", 0.1665, 0.6574, 0.0117], ["N", 0.3345, 0.9966, 0.0131], ["N", 0.168, 0.1651, 0.0151], ["N", 0.3328, 0.5006, 0.0133], ["N", 0.506, 0.8353, 0.0145], ["N", 0.5015, 0.3316, 0.0144], ["N", 0.6639, 0.6618, 0.0124], ["N", 0.8381, 0.9989, 0.016], ["N", 0.6702, 0.1658, 0.0136], ["N", 0.8361, 0.5011, 0.0127], ["N", 0.9934, 0.8223, 0.0128], ["N", 0.0015, 0.3319, 0.0136], ["Ga", 0.1667, 0.6638, 0.0538], ["Ga", 0.3331, 0.9989, 0.0552], ["Ga", 0.1662, 0.1675, 0.0559], ["Ga", 0.3323, 0.5005, 0.0546], ["Ga", 0.4997, 0.8324, 0.0556], ["Ga", 0.4991, 0.3337, 0.0565], ["Ga", 0.667, 0.6657, 0.0547], ["Ga", 0.8341, 0.0, 0.0566], ["Ga", 0.6672, 0.1649, 0.0561], ["Ga", 0.8373, 0.5035, 0.055], ["Ga", 0.9985, 0.8308, 0.0548], ["Ga", 0.0015, 0.3347, 0.0547], ["N", 0.0, 0.5, 0.0691], ["N", 0.1667, 0.8333, 0.0691], ["N", 0.0, 0.0, 0.0691], ["N", 0.1667, 0.3333, 0.0691], ["N", 0.3333, 0.6667, 0.0691], ["N", 0.3333, 0.1667, 0.0691], ["N", 0.5, 0.5, 0.0691], ["N", 0.6667, 0.8333, 0.0691], ["N", 0.5, 0.0, 0.0691], ["N", 0.6667, 0.3333, 0.0691], ["N", 0.8333, 0.6667, 0.0691], ["N", 0.8333, 0.1667, 0.0691], ["Ga", 0.0, 0.5, 0.1109], ["Ga", 0.1667, 0.8333, 0.1109], ["Ga", 0.0, 0.0, 0.1109], ["Ga", 0.1667, 0.3333, 0.1109], ["Ga", 0.3333, 0.6667, 0.1109], ["Ga", 0.3333, 0.1667, 0.1109], ["Ga", 0.5, 0.5, 0.1109], ["Ga", 0.6667, 0.8333, 0.1109], ["Ga", 0.5, 0.0, 0.1109], ["Ga", 0.6667, 0.3333, 0.1109], ["Ga", 0.8333, 0.6667, 0.1109], ["Ga", 0.8333, 0.1667, 0.1109], ["N", 0.1667, 0.6667, 0.1245], ["N", 0.3333, 1.0, 0.1245], ["N", 0.1667, 0.1667, 0.1245], ["N", 0.3333, 0.5, 0.1245], ["N", 0.5, 0.8333, 0.1245], ["N", 0.5, 0.3333, 0.1245], ["N", 0.6667, 0.6667, 0.1245], ["N", 0.8333, 1.0, 0.1245], ["N", 0.6667, 0.1667, 0.1245], ["N", 0.8333, 0.5, 0.1245], ["N", 0.0, 0.8333, 0.1245], ["N", 1.0, 0.3333, 0.1245], ["Ga", 0.1667, 0.6667, 0.1663], ["Ga", 0.3333, 1.0, 0.1663], ["Ga", 0.1667, 0.1667, 0.1663], ["Ga", 0.3333, 0.5, 0.1663], ["Ga", 0.5, 0.8333, 0.1663], ["Ga", 0.5, 0.3333, 0.1663], ["Ga", 0.6667, 0.6667, 0.1663], ["Ga", 0.8333, 1.0, 0.1663], ["Ga", 0.6667, 0.1667, 0.1663], ["Ga", 0.8333, 0.5, 0.1663], ["Ga", 0.0, 0.8333, 0.1663], ["Ga", 1.0, 0.3333, 0.1663], ["N", 0.0, 0.5, 0.18], ["N", 0.1667, 0.8333, 0.18], ["N", 0.0, 0.0, 0.18], ["N", 0.1667, 0.3333, 0.18], ["N", 0.3333, 0.6667, 0.18], ["N", 0.3333, 0.1667, 0.18], ["N", 0.5, 0.5, 0.18], ["N", 0.6667, 0.8333, 0.18], ["N", 0.5, 0.0, 0.18], ["N", 0.6667, 0.3333, 0.18], ["N", 0.8333, 0.6667, 0.18], ["N", 0.8333, 0.1667, 0.18], ["Ga", 0.0, 0.5, 0.2217], ["Ga", 0.1667, 0.8333, 0.2217], ["Ga", 0.0, 0.0, 0.2217], ["Ga", 0.1667, 0.3333, 0.2217], ["Ga", 0.3333, 0.6667, 0.2217], ["Ga", 0.3333, 0.1667, 0.2217], ["Ga", 0.5, 0.5, 0.2217], ["Ga", 0.6667, 0.8333, 0.2217], ["Ga", 0.5, 0.0, 0.2217], ["Ga", 0.6667, 0.3333, 0.2217], ["Ga", 0.8333, 0.6667, 0.2217], ["Ga", 0.8333, 0.1667, 0.2217], ["N", 0.1667, 0.6667, 0.2354], ["N", 0.3333, 1.0, 0.2354], ["N", 0.1667, 0.1667, 0.2354], ["N", 0.3333, 0.5, 0.2354], ["N", 0.5, 0.8333, 0.2354], ["N", 0.5, 0.3333, 0.2354], ["N", 0.6667, 0.6667, 0.2354], ["N", 0.8333, 1.0, 0.2354], ["N", 0.6667, 0.1667, 0.2354], ["N", 0.8333, 0.5, 0.2354], ["N", 0.0, 0.8333, 0.2354], ["N", 1.0, 0.3333, 0.2354], ["H", 0.3333, 1.0, 0.2572], ["H", 0.1667, 0.1667, 0.2572], ["H", 0.3333, 0.5, 0.2572], ["H", 0.5, 0.8333, 0.2572], ["H", 0.6667, 0.6667, 0.2572], ["H", 0.6667, 0.1667, 0.2572], ["H", 0.8333, 0.5, 0.2572], ["H", 0.0, 0.8333, 0.2572], ["H", 1.0, 0.3333, 0.2572], ["O", 0.6897, 0.8782, 0.7103], ["O", 0.0252, 0.5285, 0.6342], ["Y", 0.148, 0.5407, 0.8068], ["O", 0.0775, 0.0163, 0.8246], ["N", 0.8261, 0.6458, 0.6412], ["Y", 0.2879, 0.1414, 0.8023], ["Si", 0.1412, 0.0723, 0.7405], ["O", 0.6323, 0.3583, 0.8937], ["O", 0.969, 0.6797, 0.6898], ["O", 0.4621, 0.3879, 0.7397], ["Y", 0.1951, 0.9961, 0.9386], ["N", 0.6967, 0.2186, 0.6908], ["O", 0.3621, 0.9128, 0.9205], ["O", 0.4665, 0.4633, 0.9605], ["Y", 0.8213, 0.7397, 0.7196], ["Y", 0.7725, 0.7061, 0.8311], ["Si", 0.0308, 0.7867, 0.8897], ["Si", 0.798, 0.2586, 0.7214], ["O", 0.8604, 0.1349, 0.9635], ["O", 0.479, 0.323, 0.6855], ["N", 0.1523, 0.3744, 0.6376], ["O", 0.2894, 0.7081, 0.8872], ["N", 0.9412, 0.7537, 0.8605], ["O", 0.5616, 0.8516, 0.9158], ["O", 0.2538, 0.7448, 0.8296], ["O", 0.1716, 0.4765, 0.9082], ["Si", 0.9697, 0.7719, 0.6613], ["N", 0.9777, 0.0745, 0.6376], ["Y", 0.951, 0.0016, 0.8736], ["O", 0.1327, 0.539, 0.6803], ["O", 0.399, 0.6879, 0.7169], ["N", 0.1685, 0.3864, 0.7316], ["Y", 0.4321, 0.4923, 0.7066], ["O", 0.9973, 0.9214, 0.7464], ["Si", 0.5565, 0.7819, 0.7302], ["O", 0.364, 0.2042, 0.6364], ["Y", 0.936, 0.9792, 0.7876], ["O", 0.3329, 0.187, 0.9629], ["O", 0.3114, 0.6607, 0.6367], ["Y", 0.1568, 0.5887, 0.7243], ["O", 0.8876, 0.1785, 0.7299], ["Si", 0.471, 0.8724, 0.9407], ["O", 0.8682, 0.3239, 0.8926], ["Y", 0.6562, 0.2069, 0.8684], ["Si", 0.4983, 0.323, 0.6516], ["Si", 0.3225, 0.3233, 0.9478], ["N", 0.4689, 0.961, 0.8629], ["O", 0.8217, 0.5969, 0.7535], ["N", 0.387, 0.7129, 0.9574], ["O", 0.2873, 0.072, 0.7406], ["Y", 0.1133, 0.8333, 0.8296], ["O", 0.3661, 0.5473, 0.865], ["O", 0.0287, 0.2241, 0.8784], ["Y", 0.8119, 0.4837, 0.9241], ["Y", 0.5284, 0.5243, 0.7781], ["O", 0.7041, 0.7822, 0.7912], ["O", 0.5384, 0.007, 0.9615], ["O", 0.554, 0.0387, 0.6413], ["Si", 0.941, 0.622, 0.7763], ["O", 0.6556, 0.2818, 0.8258], ["O", 0.9501, 0.7504, 0.7973], ["O", 0.0301, 0.9124, 0.9078], ["O", 0.3344, 0.2992, 0.9143], ["Si", 0.043, 0.2404, 0.7145], ["Y", 0.0027, 0.2839, 0.9275], ["Si", 0.9634, 0.3155, 0.8648], ["Y", 0.8048, 0.2596, 0.7945], ["O", 0.9189, 0.4235, 0.7176], ["N", 0.5222, 0.8482, 0.8174], ["N", 0.591, 0.5073, 0.8273], ["O", 0.9152, 0.4964, 0.7988], ["O", 0.7718, 0.0395, 0.7897], ["N", 0.6589, 0.7784, 0.6397], ["Y", 0.8909, 0.4707, 0.6725], ["Y", 0.4722, 0.4167, 0.8775], ["O", 0.3465, 0.9863, 0.812], ["O", 0.842, 0.224, 0.8417], ["O", 0.2005, 0.8834, 0.8784], ["O", 0.0126, 0.6614, 0.9098], ["O", 0.0015, 0.9927, 0.9627], ["Y", 0.5474, 0.7775, 0.8692], ["Si", 0.4074, 0.8934, 0.8277], ["O", 0.9148, 0.8646, 0.6786], ["O", 0.6479, 0.6121, 0.6856], ["O", 0.0981, 0.6585, 0.7648], ["N", 0.9653, 0.458, 0.9546], ["Si", 0.3394, 0.8739, 0.886], ["N", 0.092, 0.471, 0.8526], ["Y", 0.501, 0.2272, 0.7277], ["O", 0.726, 0.8584, 0.9632], ["Si", 0.0025, 0.2283, 0.6478], ["O", 0.7571, 0.873, 0.8539], ["O", 0.5507, 0.8583, 0.7594], ["O", 0.0324, 0.3328, 0.7847], ["Si", 0.1677, 0.5311, 0.6473], ["O", 0.4943, 0.3056, 0.7885], ["O", 0.5913, 0.6569, 0.7388], ["Si", 0.8634, 0.9981, 0.9506], ["Y", 0.5896, 0.6686, 0.9377], ["O", 0.2987, 0.4654, 0.784], ["O", 0.696, 0.2382, 0.7487], ["O", 0.1614, 0.8208, 0.9616], ["Si", 0.5512, 0.3434, 0.8216], ["O", 0.604, 0.6295, 0.895], ["N", 0.1773, 0.3205, 0.9586], ["O", 0.9945, 0.2437, 0.6823], ["O", 0.1056, 0.1341, 0.7122], ["Si", 0.1637, 0.3359, 0.767], ["Si", 0.6733, 0.643, 0.6515], ["Si", 0.631, 0.8833, 0.7905], ["O", 0.5388, 0.4827, 0.6379], ["Si", 0.6788, 0.1807, 0.6552], ["O", 0.1082, 0.8381, 0.6415], ["Si", 0.2244, 0.5403, 0.8764], ["Y", 0.1662, 0.6353, 0.937], ["N", 0.1436, 0.1714, 0.7697], ["Y", 0.7857, 0.9573, 0.6676], ["O", 0.7669, 0.608, 0.9567], ["O", 0.6442, 0.3134, 0.6417], ["O", 0.4119, 0.2471, 0.8421], ["O", 0.8767, 0.0312, 0.9173], ["N", 0.8351, 0.215, 0.6399]]}, "definitions": "The barrier for holes is the channel's valence edge less the insulator's, and that for electrons is the insulator's conduction edge less the channel's. By our own rule, the glass's valence edge passes over one filled level for every 20 anions, which in oxides usually puts it 0.2 to 0.7 eV under the highest, and with nitrogen can put it further. Its conduction edge passes over up to as many empty levels that are spread over fewer than ten atoms.", "run_times": ["r²SCAN and HSE06 on the channel's crystal (4 atoms): 11 s on 16 vCPUs (Intel Xeon).", "melt, quench and vibrations of the glass with PET-MAD, 6 runs (109 atoms): 2,587 to 2,685 s each on 4 vCPUs (AMD EPYC).", "r²SCAN relaxation of the glass in the DFT code, 6 runs (109 atoms): 189 to 656 s each on 16 vCPUs (AMD EPYC, Intel Xeon).", "levels of the glass in the DFT code, once with HSE06 and twice with dielectric-dependent PBE0, 6 runs (109 atoms): 185 to 458 s each on 16 vCPUs (AMD EPYC, Intel Xeon).", "melt and quench of the insulator on the channel with PET-MAD, 10 runs (290 atoms): 515 to 1,309 s each on 16 vCPUs (AMD EPYC, Intel Xeon).", "r²SCAN relaxation of the stack in the DFT code, 10 runs (380 atoms): 446 to 1,034 s each on 16 vCPUs (Intel Xeon)."]}